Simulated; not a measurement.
{"formula": "Sr3Pt3Zn", "space_group": "Cmcm", "property": "optical response and colour of a metal", "method": {"name": "r²SCAN", "program": "dft", "known_error": "In our tests on 21 metals, its reflectance near 633 nm missed the measured one by 4 percentage points in the median, but by 19 to 28 in copper, TiN and AuAl₂, and in an earlier test by 38 in VN."}, "notes": ["The spectrum is that of independent particles, without local fields or spin–orbit coupling. The free electrons' damping isn't calculated, but taken as 0.1 eV. The transitions between bands are smeared by 0.1 eV, and their lifetimes, which would smooth peaks and dips, are left out.", "A reflectance is a flat surface's at normal incidence, and the colour is that of its mirror reflection in daylight. They and ε are means over polarisations. The film is free-standing and has that mean ε, and the sunlight is AM1.5G. The sphere is far smaller than the wavelength, and a value for a range is a mean over photon energy.", "The lowest plasmon is taken as the first energy at which ε₁ rises through zero with an ε₂ under 2, or under 5 if that zero is sharp. The strongest peak of energy loss can lie far higher. Over 8 eV ε₁ often grazes zero, so the plasmon can be many eV wide, and another zero could have counted. Its energy hasn't been tested against measurement."], "values": {"unscreened_plasma_energy_of_free_electrons_eV": 3.27, "least_unscreened_plasma_energy_over_polarisations_eV": 2.83, "polarisation_of_plasmon_and_onset": "along a", "lowest_plasmon_eV": 10.48, "interband_onset_eV": null, "reflectance_percent": {"450 nm": 39, "550 nm": 42, "633 nm": 45, "650 nm": 46}, "permittivity_at_633_nm": {"ε1": -1.8, "ε2": 11}, "interband_ε2": {"0.5 eV": 47, "0.75 eV": 38, "1 eV": 29, "1.25 eV": 18, "1.5 eV": 13, "2 eV": 10, "3 eV": 8.1, "5 eV": 5.5}, "plasmonic_quality_−ε1/ε2_at_633_nm": 0.17, "colour_CIELAB": {"L*": 71, "a*": 2, "b*": 4, "C*": 4}, "sunlight_absorbed_by_an_opaque_piece_percent": 47, "daylight_through_a_10_nm_film_percent": 43, "width_of_hyperbolic_range_eV": 0.0, "absorption_of_a_small_sphere_in_water_um2_per_um3": {"400 to 700 nm": 24, "700 to 1350 nm": 8.8}, "mean_interband_ε2_from_800_to_2500_nm": 28}, "structure": {"cell": {"a": 4.371, "b": 10.954, "c": 14.32}, "sites": [["Sr", "4c", 0, -0.0005, 0.25], ["Sr", "8f", 0, 0.2818, 0.1051], ["Pt", "4c", 0, 0.6945, 0.25], ["Pt", "8f", 0, 0.4279, 0.5826], ["Zn", "4a", 0, 0, 0]], "relaxed_in": "r²SCAN", "starting_structure": "a calculated one from the Alexandria database"}, "ground_state": {"method": "r²SCAN", "program": "dft", "energy_above_hull_meV_per_atom": 4, "magnetic_order": "none"}, "notes_on_the_results": {"notes": ["The free electrons' plasma energy is 3.27 eV (3.5 along a, 2.8 along b and 3.4 along c). The plasmon is given for light polarised along a, where the crystal conducts best. That polarisation's ε₁ first rises through zero at 2.19 eV, but with an ε₂ of 8.2 that is too damped to count as a plasmon. The lowest zero that is sharp, or has little loss, is the plasmon at 10.48 eV.", "For light polarised along a, the ε₂ of the transitions between bands is already over 1 at 0.3 eV, the lowest energy that is looked at, so no onset is given. A clear window, in which it stays under 1 just above the plasmon, is looked for only where the plasmon lies under 5 eV.", "At 633 nm, by axis, ε is −1.8 + 8.9i along a, 1.1 + 7.5i along b and −4.8 + 15i along c. Depending on the polarisation, it reflects 45% along a, 35% along b and 57% along c, a contrast of 22 points.", "The absorption of a small sphere of it in water has no strong, clear peak between 0.5 and 5 eV, but rises to 95 μm² per μm³ by 5 eV. The sphere's plasmon needs ε₁ near −3.5 and a small ε₂.", "From 1.87 eV to 4.77 eV, ε₁ is negative for one polarisation and positive for another, and that is the widest of several such stretches. But to count as hyperbolic it has to be larger in size than ε₂ in both, and no such range is 0.05 eV wide. Within that stretch it comes nearest at 3.86 eV, where ε is −0.69 + 7.3i along a, 2.4 + 6.3i along b and −2.3 + 6.1i along c."]}, "run_times": {"this_property": ["r²SCAN single point with independent-particle optics (14 atoms, 160 k-points, 40-point k-mesh for the optics, 253 bands, k·p interpolation between the k-points): 3.1 min on 4 vCPUs (AMD EPYC)."]}}